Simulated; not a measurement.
{"formula": "Mo4Ni2C", "space_group": "Fd-3m", "property": "shifts of the vibrations at Γ with pressure", "method": {"name": "harmonic modes at Γ, from force constants by perturbation theory in r²SCAN, in cells with 2% less and more volume, with the shape and atoms relaxed", "program": "The DFT code, with our own scripts for the modes and their slopes", "known_error": "In our only test on a metal, Sb, the slope was nearly twice the measured one, while in 14 insulators without moments, half of 62 measured slopes, all under 10 cm⁻¹ per GPa, were met within 0.4."}, "notes": ["A Grüneisen parameter is −d ln ν/d ln V, and a slope is that times the frequency over the bulk modulus, both at zero pressure and 0 K.", "In our tests, two codes' Grüneisen parameters differed by up to 0.15 for lines above 170 cm⁻¹, and mostly by up to 0.4 for those from 90 to 150, and none under 90 was compared. For a line near 90 cm⁻¹ that pressure softens fast, they were −5.9 and −4.4.", "In our tests on 20 non-magnetic metals in r²SCAN, 1.5 times the k-points along each axis changed the highest line's Grüneisen parameter by 3% or less in 18, and by 10 and 14% in the other two.", "The k-points can move a metal's low modes far: in our tests a denser mesh raised one by half in one metal, and made a large imaginary one real in another."], "caution": "Some of these results are doubtful; see the notes after them.", "values": {"highest_mode_slope_cm-1_per_GPa": 3.6, "highest_mode_gruneisen_parameter": 1.56, "least_gruneisen_parameter_of_modes_from_50_cm-1": null, "modes": [{"frequency_cm-1": 109, "symmetry": "T1u", "allowed_in": "infrared", "gruneisen_parameter": 2.5, "slope_cm-1_per_GPa": 0.9, "kinetic_energy_and_motion": "Mo 82%, Ni 17%"}, {"frequency_cm-1": 121, "symmetry": "A2u", "allowed_in": "neither Raman nor infrared", "gruneisen_parameter": 2.8, "slope_cm-1_per_GPa": 1.2, "kinetic_energy_and_motion": "Mo 97%"}, {"frequency_cm-1": 122, "symmetry": "T2u", "allowed_in": "neither Raman nor infrared", "gruneisen_parameter": 2.6, "slope_cm-1_per_GPa": 1.1, "kinetic_energy_and_motion": "Mo 64%, Ni 36%"}, {"frequency_cm-1": 124, "symmetry": "Eu", "allowed_in": "neither Raman nor infrared", "gruneisen_parameter": 1.6, "slope_cm-1_per_GPa": 0.7, "kinetic_energy_and_motion": "Mo 99%"}, {"frequency_cm-1": 138, "symmetry": "T2g", "allowed_in": "Raman", "gruneisen_parameter": 2.2, "slope_cm-1_per_GPa": 1.1, "kinetic_energy_and_motion": "Mo 63%, Ni 37%"}, {"frequency_cm-1": 140, "symmetry": "Eu", "allowed_in": "neither Raman nor infrared", "gruneisen_parameter": 1.8, "slope_cm-1_per_GPa": 0.9, "kinetic_energy_and_motion": "Mo 66%, Ni 34%"}, {"frequency_cm-1": 146, "symmetry": "T1u", "allowed_in": "infrared", "gruneisen_parameter": 1.4, "slope_cm-1_per_GPa": 0.7, "kinetic_energy_and_motion": "Mo 64%, Ni 33%"}, {"frequency_cm-1": 153, "symmetry": "T2u", "allowed_in": "neither Raman nor infrared", "gruneisen_parameter": 1.6, "slope_cm-1_per_GPa": 0.9, "kinetic_energy_and_motion": "Mo 94%"}, {"frequency_cm-1": 154, "symmetry": "Eg", "allowed_in": "Raman", "gruneisen_parameter": 1.7, "slope_cm-1_per_GPa": 0.9, "kinetic_energy_and_motion": "Mo 95%"}, {"frequency_cm-1": 155, "symmetry": "T2g", "allowed_in": "Raman", "gruneisen_parameter": 1.8, "slope_cm-1_per_GPa": 1.0, "kinetic_energy_and_motion": "Mo 83%, Ni 17%"}, {"frequency_cm-1": 157, "symmetry": "T1u", "allowed_in": "infrared", "gruneisen_parameter": 0.9, "slope_cm-1_per_GPa": 0.5, "kinetic_energy_and_motion": "Mo 72%, Ni 23%"}, {"frequency_cm-1": 161, "symmetry": "A1g", "allowed_in": "Raman", "gruneisen_parameter": null, "slope_cm-1_per_GPa": null, "kinetic_energy_and_motion": "Mo 94%"}, {"frequency_cm-1": 163, "symmetry": "T1g", "allowed_in": "neither Raman nor infrared", "gruneisen_parameter": 1.5, "slope_cm-1_per_GPa": 0.8, "kinetic_energy_and_motion": "Mo 84%, Ni 16%"}, {"frequency_cm-1": 188, "symmetry": "T1g", "allowed_in": "neither Raman nor infrared", "gruneisen_parameter": 2.74, "slope_cm-1_per_GPa": 1.8, "kinetic_energy_and_motion": "Mo 93%"}, {"frequency_cm-1": 206, "symmetry": "T1u", "allowed_in": "infrared", "gruneisen_parameter": 2.42, "slope_cm-1_per_GPa": 1.7, "kinetic_energy_and_motion": "Mo 91%"}, {"frequency_cm-1": 206, "symmetry": "A2u", "allowed_in": "neither Raman nor infrared", "gruneisen_parameter": 1.23, "slope_cm-1_per_GPa": 0.9, "kinetic_energy_and_motion": "Ni 79%, Mo 21%"}, {"frequency_cm-1": 208, "symmetry": "T2u", "allowed_in": "neither Raman nor infrared", "gruneisen_parameter": 1.26, "slope_cm-1_per_GPa": 0.9, "kinetic_energy_and_motion": "Mo 88%"}, {"frequency_cm-1": 217, "symmetry": "T1u", "allowed_in": "infrared", "gruneisen_parameter": 2.0, "slope_cm-1_per_GPa": 1.5, "kinetic_energy_and_motion": "Ni 52%, Mo 48%"}, {"frequency_cm-1": 218, "symmetry": "T2g", "allowed_in": "Raman", "gruneisen_parameter": 2.25, "slope_cm-1_per_GPa": 1.7, "kinetic_energy_and_motion": "Ni 52%, Mo 48%"}, {"frequency_cm-1": 237, "symmetry": "T1g", "allowed_in": "neither Raman nor infrared", "gruneisen_parameter": 2.06, "slope_cm-1_per_GPa": 1.7, "kinetic_energy_and_motion": "Ni 76%, Mo 24%"}, {"frequency_cm-1": 246, "symmetry": "A1g", "allowed_in": "Raman", "gruneisen_parameter": 1.71, "slope_cm-1_per_GPa": 1.5, "kinetic_energy_and_motion": "Ni 94%"}, {"frequency_cm-1": 247, "symmetry": "Eg", "allowed_in": "Raman", "gruneisen_parameter": 1.88, "slope_cm-1_per_GPa": 1.6, "kinetic_energy_and_motion": "Ni 95%"}, {"frequency_cm-1": 248, "symmetry": "T2u", "allowed_in": "neither Raman nor infrared", "gruneisen_parameter": 2.41, "slope_cm-1_per_GPa": 2.1, "kinetic_energy_and_motion": "Ni 57%, Mo 43%"}, {"frequency_cm-1": 258, "symmetry": "T2g", "allowed_in": "Raman", "gruneisen_parameter": 2.09, "slope_cm-1_per_GPa": 1.9, "kinetic_energy_and_motion": "Mo 53%, Ni 47%"}, {"frequency_cm-1": 260, "symmetry": "T2g", "allowed_in": "Raman", "gruneisen_parameter": 1.9, "slope_cm-1_per_GPa": 1.7, "kinetic_energy_and_motion": "Mo 53%, Ni 47%"}, {"frequency_cm-1": 262, "symmetry": "Eu", "allowed_in": "neither Raman nor infrared", "gruneisen_parameter": 2.27, "slope_cm-1_per_GPa": 2.1, "kinetic_energy_and_motion": "Ni 66%, Mo 34%"}, {"frequency_cm-1": 306, "symmetry": "A2u", "allowed_in": "neither Raman nor infrared", "gruneisen_parameter": 1.67, "slope_cm-1_per_GPa": 1.8, "kinetic_energy_and_motion": "Mo 80%, Ni 20%"}, {"frequency_cm-1": 314, "symmetry": "T1u", "allowed_in": "infrared", "gruneisen_parameter": 1.93, "slope_cm-1_per_GPa": 2.1, "kinetic_energy_and_motion": "Mo 56%, Ni 44%"}, {"frequency_cm-1": 585, "symmetry": "T2u", "allowed_in": "neither Raman nor infrared", "gruneisen_parameter": 1.93, "slope_cm-1_per_GPa": 3.9, "kinetic_energy_and_motion": "C 89%; stretches Mo–C"}, {"frequency_cm-1": 601, "symmetry": "T1u", "allowed_in": "infrared", "gruneisen_parameter": 1.73, "slope_cm-1_per_GPa": 3.6, "kinetic_energy_and_motion": "C 89%; stretches Mo–C"}, {"frequency_cm-1": 638, "symmetry": "A2u", "allowed_in": "neither Raman nor infrared", "gruneisen_parameter": 1.41, "slope_cm-1_per_GPa": 3.1, "kinetic_energy_and_motion": "C 98%; stretches Mo–C"}, {"frequency_cm-1": 653, "symmetry": "T1u", "allowed_in": "infrared", "gruneisen_parameter": 1.51, "slope_cm-1_per_GPa": 3.4, "kinetic_energy_and_motion": "C 99%; stretches Mo–C"}, {"frequency_cm-1": 664, "symmetry": "Eu", "allowed_in": "neither Raman nor infrared", "gruneisen_parameter": 1.56, "slope_cm-1_per_GPa": 3.6, "kinetic_energy_and_motion": "C 99%; stretches Mo–C"}], "bulk_modulus_GPa": 288}, "structure": {"origin_choice": 2, "cell": {"a": 11.235}, "sites": [["Mo", "16c", 0, 0, 0], ["Mo", "48f", 0.4353, 0.125, 0.125], ["Ni", "32e", 0.2073, 0.2073, 0.2073], ["C", "16d", 0.5, 0.5, 0.5]], "relaxed_in": "r²SCAN", "starting_structure": "a calculated one from the Materials Project"}, "ground_state": {"method": "r²SCAN", "program": "dft", "energy_above_hull_meV_per_atom": 0, "magnetic_order": "none"}, "notes_on_the_results": {"notes": ["The line at 161 cm⁻¹ moves too unevenly on the two sides to have a single slope. Squeezing and stretching give Grüneisen parameters of 2.77 and 1.49. Any other figure for such a line is the mean of the two sides', and counts as no value.", "If it's really a metal, free electrons largely hide the infrared lines.", "A separate calculation of its harmonic spectrum, by frozen waves, found no imaginary mode at its own wavevectors."]}, "run_times": {"this_property": ["r²SCAN relaxation in a fixed cell, 3 runs (28 atoms, 7×7×7 k-mesh): from 20 s (3 steps) to 40 s (4 steps) on 16 vCPUs, summing to 84 s.", "r²SCAN DFPT Γ-point phonons with their ground state, 2 runs (28 atoms, 7×7×7 k-mesh): 3.5 to 4.1 h each on 16 vCPUs.", "r²SCAN DFPT Γ-point phonons with their ground state (28 atoms, 7×7×7 k-mesh): 64 min on 32 vCPUs (AMD EPYC).", "Together these used 156 vCPU-hours."]}}